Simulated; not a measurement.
{"material": "amorphous Zr₀.₇La₀.₃O₁.₅₉N₀.₁₈ on 4H-SiC", "family": "amorphous insulators on GaN and silicon carbide", "design": {"channel": "4H-SiC", "host": "Zr", "guest": "La", "share": 0.3, "nitrogen": 0.1}, "what": "one periodic stack of amorphous Zr₀.₇La₀.₃O₁.₅₉N₀.₁₈ and 4H-SiC(0001), with two interfaces", "formula": "La10Zr23C120H24N6O64Si120", "method": "Quenched from the melt with the learned potential PET-MAD, and partly relaxed in r²SCAN with the channel's inner planes held. The barriers use this stack's line-up, HSE06 edges for the channel, and dielectric-dependent PBE0 edges for the vibrating glass. The channel is two mirrored halves, whose backs are capped with hydrogen and face each other across a gap.", "check_against_measurements": {"summary": "Barriers for holes were compared with 18 photoemission values from three groups, mostly of simple oxides on GaN. A change of insulator within one group's values was 0.63 eV off, against 1.03 eV for predicting no change, but among the metal oxides alone it was hardly better than predicting no change. Barriers for electrons failed the same check (1.6 eV off, no better than no change), and oxynitrides, the interface's own dipole and the other properties are unchecked.", "properties": {"barrier for holes": {"bar": "missed, with an error in a change of 0.63 eV, where 0.5 was allowed and predicting no change gives 1.03", "least_change_taken_as_resolved": "0.65 eV"}}, "failed": {"barrier for electrons": "an error in a change of 1.63 eV, against a bar of 0.50 and 1.60 for predicting no change"}}, "known_limit": "Against 12 measured cases on GaN and SiC, ten of this method's conduction edges were within about 0.8 eV, as often high as low. MgO's was about 3 eV too low, and that of an oxide of Al and Ti 1.5 eV too high. So a change in the barrier for electrons between insulators was no better than predicting none.", "caveats": ["By our own rule, a cell is partly crystallised if its cations' strongest Bragg peak is over half a perfect crystal's. Glassy ones have 0.15 to 0.4 of it, and some lie between.", "The hybrid's gaps of these glasses can miss those of real films by about 2 eV either way. Silica's is 9.9 eV against a measured 8.9 (Afanas'ev and Stesmans, 2000), and MgO's barriers on GaN are 2.3 eV for holes and 0.1 for electrons, against a measured 1.2 and 2.8 (Supardan and colleagues, 2019)."], "quench_ps": 13.8, "partly_crystallised": false, "strongest_bragg_peak_of_the_cations": 0.411, "barriers_ev": {"electrons": 0.193, "holes": 1.382}, "r2scan_gap_at_one_k_point_ev": 2.027, "largest_force_left_ev_angstrom": 0.352, "structure_from_learned_potential": {"lattice_angstrom": [[9.228, 5.328, 0.0], [-9.228, 5.328, 0.0], [0.0, 0.0, 44.642]], "sites_fractional": [["Si", 0.0046, 0.5046, 0.6152], ["Si", 0.1652, 0.8361, 0.6179], ["Si", 0.9978, 0.9977, 0.6143], ["Si", 0.1668, 0.3356, 0.6052], ["Si", 0.3375, 0.6791, 0.6151], ["Si", 0.3363, 0.1729, 0.6161], ["Si", 0.5004, 0.5099, 0.6132], ["Si", 0.667, 0.8402, 0.6152], ["Si", 0.4985, 0.0059, 0.6137], ["Si", 0.6717, 0.3356, 0.6142], ["Si", 0.8273, 0.6638, 0.6146], ["Si", 0.837, 0.1655, 0.6135], ["C", 0.1685, 0.672, 0.6013], ["C", 0.3307, 0.0037, 0.6009], ["C", 0.1668, 0.1673, 0.6004], ["C", 0.3317, 0.5063, 0.5998], ["C", 0.5019, 0.8393, 0.5998], ["C", 0.503, 0.3394, 0.601], ["C", 0.6667, 0.6732, 0.5998], ["C", 0.8346, 0.0004, 0.5995], ["C", 0.6699, 0.1685, 0.6001], ["C", 0.8367, 0.5019, 0.6002], ["C", 0.9985, 0.8321, 0.6011], ["C", 0.9999, 0.3362, 0.5993], ["Si", 0.1669, 0.6686, 0.5584], ["Si", 0.3324, 0.0002, 0.5583], ["Si", 0.1667, 0.1656, 0.557], ["Si", 0.3335, 0.502, 0.5566], ["Si", 0.5003, 0.8345, 0.5577], ["Si", 0.501, 0.3341, 0.5581], ["Si", 0.6673, 0.6683, 0.5576], ["Si", 0.8327, 0.999, 0.5574], ["Si", 0.6668, 0.1666, 0.5577], ["Si", 0.8341, 0.5007, 0.5578], ["Si", 0.9997, 0.8325, 0.5583], ["Si", 0.9992, 0.334, 0.5565], ["C", 0.1667, 0.5, 0.5435], ["C", 0.3333, 0.8333, 0.5435], ["C", 0.1667, 1.0, 0.5435], ["C", 0.3333, 0.3333, 0.5435], ["C", 0.5, 0.6667, 0.5435], ["C", 0.5, 0.1667, 0.5435], ["C", 0.6667, 0.5, 0.5435], ["C", 0.8333, 0.8333, 0.5435], ["C", 0.6667, 1.0, 0.5435], ["C", 0.8333, 0.3333, 0.5435], ["C", 0.0, 0.6667, 0.5435], ["C", 0.0, 0.1667, 0.5435], ["Si", 0.1667, 0.5, 0.5011], ["Si", 0.3333, 0.8333, 0.5011], ["Si", 0.1667, 1.0, 0.5011], ["Si", 0.3333, 0.3333, 0.5011], ["Si", 0.5, 0.6667, 0.5011], ["Si", 0.5, 0.1667, 0.5011], ["Si", 0.6667, 0.5, 0.5011], ["Si", 0.8333, 0.8333, 0.5011], ["Si", 0.6667, 1.0, 0.5011], ["Si", 0.8333, 0.3333, 0.5011], ["Si", 0.0, 0.6667, 0.5011], ["Si", 0.0, 0.1667, 0.5011], ["C", 0.1667, 0.6667, 0.4869], ["C", 0.3333, 0.0, 0.4869], ["C", 0.1667, 0.1667, 0.4869], ["C", 0.3333, 0.5, 0.4869], ["C", 0.5, 0.8333, 0.4869], ["C", 0.5, 0.3333, 0.4869], ["C", 0.6667, 0.6667, 0.4869], ["C", 0.8333, 0.0, 0.4869], ["C", 0.6667, 0.1667, 0.4869], ["C", 0.8333, 0.5, 0.4869], ["C", 0.0, 0.8333, 0.4869], ["C", 0.0, 0.3333, 0.4869], ["Si", 0.1667, 0.6667, 0.4447], ["Si", 0.3333, 0.0, 0.4447], ["Si", 0.1667, 0.1667, 0.4447], ["Si", 0.3333, 0.5, 0.4447], ["Si", 0.5, 0.8333, 0.4447], ["Si", 0.5, 0.3333, 0.4447], ["Si", 0.6667, 0.6667, 0.4447], ["Si", 0.8333, 0.0, 0.4447], ["Si", 0.6667, 0.1667, 0.4447], ["Si", 0.8333, 0.5, 0.4447], ["Si", 0.0, 0.8333, 0.4447], ["Si", 0.0, 0.3333, 0.4447], ["C", 1.0, 0.5, 0.4307], ["C", 0.1667, 0.8333, 0.4307], ["C", 0.0, 0.0, 0.4307], ["C", 0.1667, 0.3333, 0.4307], ["C", 0.3333, 0.6667, 0.4307], ["C", 0.3333, 0.1667, 0.4307], ["C", 0.5, 0.5, 0.4307], ["C", 0.6667, 0.8333, 0.4307], ["C", 0.5, 1.0, 0.4307], ["C", 0.6667, 0.3333, 0.4307], ["C", 0.8333, 0.6667, 0.4307], ["C", 0.8333, 0.1667, 0.4307], ["Si", 1.0, 0.5, 0.3883], ["Si", 0.1667, 0.8333, 0.3883], ["Si", 0.0, 0.0, 0.3883], ["Si", 0.1667, 0.3333, 0.3883], ["Si", 0.3333, 0.6667, 0.3883], ["Si", 0.3333, 0.1667, 0.3883], ["Si", 0.5, 0.5, 0.3883], ["Si", 0.6667, 0.8333, 0.3883], ["Si", 0.5, 1.0, 0.3883], ["Si", 0.6667, 0.3333, 0.3883], ["Si", 0.8333, 0.6667, 0.3883], ["Si", 0.8333, 0.1667, 0.3883], ["C", 0.1667, 0.6667, 0.3741], ["C", 0.3333, 0.0, 0.3741], ["C", 0.1667, 0.1667, 0.3741], ["C", 0.3333, 0.5, 0.3741], ["C", 0.5, 0.8333, 0.3741], ["C", 0.5, 0.3333, 0.3741], ["C", 0.6667, 0.6667, 0.3741], ["C", 0.8333, 0.0, 0.3741], ["C", 0.6667, 0.1667, 0.3741], ["C", 0.8333, 0.5, 0.3741], ["C", 0.0, 0.8333, 0.3741], ["C", 0.0, 0.3333, 0.3741], ["H", 0.1667, 0.6667, 0.3502], ["H", 0.3333, 0.0, 0.3502], ["H", 0.1667, 0.1667, 0.3502], ["H", 0.3333, 0.5, 0.3502], ["H", 0.5, 0.8333, 0.3502], ["H", 0.5, 0.3333, 0.3502], ["H", 0.6667, 0.6667, 0.3502], ["H", 0.8333, 0.0, 0.3502], ["H", 0.6667, 0.1667, 0.3502], ["H", 0.8333, 0.5, 0.3502], ["H", 0.0, 0.8333, 0.3502], ["H", 0.0, 0.3333, 0.3502], ["Si", 0.9997, 0.4982, 0.0006], ["Si", 0.1681, 0.836, 0.9999], ["Si", 0.9995, 0.9997, 0.9993], ["Si", 0.1665, 0.3329, 0.0008], ["Si", 0.332, 0.6634, 0.0001], ["Si", 0.3316, 0.1655, 0.9998], ["Si", 0.4991, 0.4994, 0.0009], ["Si", 0.6649, 0.8332, 0.0001], ["Si", 0.5024, 0.0051, 0.0011], ["Si", 0.6684, 0.3323, 0.0001], ["Si", 0.8319, 0.6664, 0.0002], ["Si", 0.8327, 0.1685, 0.9994], ["C", 0.1661, 0.6672, 0.0135], ["C", 0.3324, 0.0003, 0.0143], ["C", 0.1649, 0.165, 0.0138], ["C", 0.3332, 0.4994, 0.0147], ["C", 0.4983, 0.833, 0.0136], ["C", 0.5002, 0.3316, 0.0136], ["C", 0.6667, 0.6674, 0.0142], ["C", 0.8334, 0.0008, 0.0131], ["C", 0.6691, 0.1691, 0.0149], ["C", 0.8337, 0.5006, 0.0139], ["C", 0.9998, 0.8334, 0.0135], ["C", 0.9995, 0.3331, 0.0143], ["Si", 0.1666, 0.6669, 0.0563], ["Si", 0.3329, 1.0, 0.0565], ["Si", 0.1661, 0.1661, 0.0563], ["Si", 0.3334, 0.5, 0.0567], ["Si", 0.4996, 0.833, 0.0562], ["Si", 0.5, 0.3326, 0.0562], ["Si", 0.6668, 0.6669, 0.0565], ["Si", 0.8335, 0.0004, 0.056], ["Si", 0.6673, 0.1674, 0.0567], ["Si", 0.8333, 0.5, 0.0564], ["Si", 0.0, 0.8335, 0.0562], ["Si", 0.9996, 0.3332, 0.0565], ["C", 0.1667, 0.5, 0.0704], ["C", 0.3333, 0.8333, 0.0704], ["C", 0.1667, 1.0, 0.0704], ["C", 0.3333, 0.3333, 0.0704], ["C", 0.5, 0.6667, 0.0704], ["C", 0.5, 0.1667, 0.0704], ["C", 0.6667, 0.5, 0.0704], ["C", 0.8333, 0.8333, 0.0704], ["C", 0.6667, 1.0, 0.0704], ["C", 0.8333, 0.3333, 0.0704], ["C", 0.0, 0.6667, 0.0704], ["C", 0.0, 0.1667, 0.0704], ["Si", 0.1667, 0.5, 0.1128], ["Si", 0.3333, 0.8333, 0.1128], ["Si", 0.1667, 1.0, 0.1128], ["Si", 0.3333, 0.3333, 0.1128], ["Si", 0.5, 0.6667, 0.1128], ["Si", 0.5, 0.1667, 0.1128], ["Si", 0.6667, 0.5, 0.1128], ["Si", 0.8333, 0.8333, 0.1128], ["Si", 0.6667, 1.0, 0.1128], ["Si", 0.8333, 0.3333, 0.1128], ["Si", 0.0, 0.6667, 0.1128], ["Si", 0.0, 0.1667, 0.1128], ["C", 0.1667, 0.6667, 0.1269], ["C", 0.3333, 0.0, 0.1269], ["C", 0.1667, 0.1667, 0.1269], ["C", 0.3333, 0.5, 0.1269], ["C", 0.5, 0.8333, 0.1269], ["C", 0.5, 0.3333, 0.1269], ["C", 0.6667, 0.6667, 0.1269], ["C", 0.8333, 0.0, 0.1269], ["C", 0.6667, 0.1667, 0.1269], ["C", 0.8333, 0.5, 0.1269], ["C", 0.0, 0.8333, 0.1269], ["C", 0.0, 0.3333, 0.1269], ["Si", 0.1667, 0.6667, 0.1692], ["Si", 0.3333, 0.0, 0.1692], ["Si", 0.1667, 0.1667, 0.1692], ["Si", 0.3333, 0.5, 0.1692], ["Si", 0.5, 0.8333, 0.1692], ["Si", 0.5, 0.3333, 0.1692], ["Si", 0.6667, 0.6667, 0.1692], ["Si", 0.8333, 0.0, 0.1692], ["Si", 0.6667, 0.1667, 0.1692], ["Si", 0.8333, 0.5, 0.1692], ["Si", 0.0, 0.8333, 0.1692], ["Si", 0.0, 0.3333, 0.1692], ["C", 1.0, 0.5, 0.1832], ["C", 0.1667, 0.8333, 0.1832], ["C", 0.0, 0.0, 0.1832], ["C", 0.1667, 0.3333, 0.1832], ["C", 0.3333, 0.6667, 0.1832], ["C", 0.3333, 0.1667, 0.1832], ["C", 0.5, 0.5, 0.1832], ["C", 0.6667, 0.8333, 0.1832], ["C", 0.5, 1.0, 0.1832], ["C", 0.6667, 0.3333, 0.1832], ["C", 0.8333, 0.6667, 0.1832], ["C", 0.8333, 0.1667, 0.1832], ["Si", 1.0, 0.5, 0.2256], ["Si", 0.1667, 0.8333, 0.2256], ["Si", 0.0, 0.0, 0.2256], ["Si", 0.1667, 0.3333, 0.2256], ["Si", 0.3333, 0.6667, 0.2256], ["Si", 0.3333, 0.1667, 0.2256], ["Si", 0.5, 0.5, 0.2256], ["Si", 0.6667, 0.8333, 0.2256], ["Si", 0.5, 1.0, 0.2256], ["Si", 0.6667, 0.3333, 0.2256], ["Si", 0.8333, 0.6667, 0.2256], ["Si", 0.8333, 0.1667, 0.2256], ["C", 0.1667, 0.6667, 0.2397], ["C", 0.3333, 0.0, 0.2397], ["C", 0.1667, 0.1667, 0.2397], ["C", 0.3333, 0.5, 0.2397], ["C", 0.5, 0.8333, 0.2397], ["C", 0.5, 0.3333, 0.2397], ["C", 0.6667, 0.6667, 0.2397], ["C", 0.8333, 0.0, 0.2397], ["C", 0.6667, 0.1667, 0.2397], ["C", 0.8333, 0.5, 0.2397], ["C", 0.0, 0.8333, 0.2397], ["C", 0.0, 0.3333, 0.2397], ["H", 0.1667, 0.6667, 0.2637], ["H", 0.3333, 0.0, 0.2637], ["H", 0.1667, 0.1667, 0.2637], ["H", 0.3333, 0.5, 0.2637], ["H", 0.5, 0.8333, 0.2637], ["H", 0.5, 0.3333, 0.2637], ["H", 0.6667, 0.6667, 0.2637], ["H", 0.8333, 0.0, 0.2637], ["H", 0.6667, 0.1667, 0.2637], ["H", 0.8333, 0.5, 0.2637], ["H", 0.0, 0.8333, 0.2637], ["H", 0.0, 0.3333, 0.2637], ["O", 0.9765, 0.8157, 0.9115], ["Zr", 0.2505, 0.0154, 0.6823], ["N", 0.8298, 0.5037, 0.9105], ["N", 0.4178, 0.7506, 0.8035], ["N", 0.333, 0.1837, 0.6543], ["O", 0.4966, 0.0092, 0.8494], ["Zr", 0.6615, 0.8305, 0.8046], ["Zr", 0.202, 0.2992, 0.7339], ["O", 0.4928, 0.0126, 0.6504], ["O", 0.674, 0.6608, 0.9098], ["O", 0.4048, 0.0079, 0.711], ["O", 0.7207, 0.8909, 0.762], ["N", 0.0435, 0.2554, 0.7042], ["O", 0.5094, 0.0224, 0.9655], ["O", 0.8405, 0.6913, 0.7443], ["O", 0.3786, 0.4548, 0.7096], ["O", 0.8062, 0.5657, 0.8032], ["Zr", 0.3203, 0.5223, 0.7993], ["O", 0.0023, 0.345, 0.9103], ["La", 0.2143, 0.5499, 0.6891], ["O", 0.1672, 0.3394, 0.9646], ["La", 0.2818, 0.7727, 0.8467], ["O", 0.7929, 0.9793, 0.9034], ["O", 0.9979, 0.997, 0.6508], ["O", 0.6721, 0.7971, 0.8512], ["O", 0.1116, 0.905, 0.7684], ["O", 0.668, 0.8343, 0.9632], ["Zr", 0.2166, 0.2862, 0.8685], ["N", 0.7512, 0.0571, 0.8253], ["O", 0.8306, 0.6635, 0.9628], ["O", 0.0151, 0.4938, 0.6516], ["Zr", 0.4854, 0.1711, 0.8762], ["La", 0.4142, 0.8605, 0.9307], ["O", 0.3162, 0.1546, 0.9633], ["O", 0.4617, 0.0362, 0.7768], ["Zr", 0.5945, 0.4481, 0.8115], ["O", 0.0769, 0.1663, 0.8372], ["La", 0.5826, 0.6745, 0.7345], ["O", 0.8627, 0.1684, 0.6495], ["O", 0.0855, 0.6517, 0.7854], ["O", 0.3369, 0.2071, 0.7391], ["Zr", 0.9991, 0.7594, 0.8067], ["Zr", 0.1875, 0.0367, 0.9305], ["O", 0.9918, 0.6895, 0.8516], ["Zr", 0.5017, 0.1791, 0.7412], ["Zr", 0.5374, 0.904, 0.6803], ["O", 0.6145, 0.2837, 0.8379], ["Zr", 0.8297, 0.6373, 0.8779], ["O", 0.4775, 0.7941, 0.8844], ["O", 0.0743, 0.9854, 0.7096], ["O", 0.5736, 0.6165, 0.7902], ["O", 0.8889, 0.8704, 0.8005], ["Zr", 0.6285, 0.4685, 0.9355], ["O", 0.322, 0.6514, 0.9633], ["O", 0.3749, 0.3596, 0.7993], ["La", 0.942, 0.7209, 0.6901], ["O", 0.8284, 0.1791, 0.963], ["O", 0.6343, 0.5354, 0.8559], ["O", 0.4872, 0.5286, 0.6487], ["O", 0.427, 0.7552, 0.7144], ["Zr", 0.0114, 0.66, 0.9348], ["O", 0.3473, 0.5033, 0.8475], ["O", 0.6597, 0.1471, 0.898], ["O", 0.1756, 0.6588, 0.9139], ["O", 0.6825, 0.3419, 0.9626], ["O", 0.6799, 0.3323, 0.6507], ["O", 0.7147, 0.0603, 0.6994], ["O", 0.2494, 0.4905, 0.7559], ["La", 0.8368, 0.3158, 0.6858], ["O", 0.0001, 0.4975, 0.963], ["O", 0.1661, 0.8398, 0.962], ["O", 0.7991, 0.8547, 0.7083], ["O", 0.997, 0.988, 0.9615], ["O", 0.8164, 0.2549, 0.7838], ["Zr", 0.9622, 0.2067, 0.8038], ["O", 0.1538, 0.1633, 0.9051], ["Zr", 0.5108, 0.6217, 0.8755], ["Zr", 0.6711, 0.9827, 0.8682], ["O", 0.1054, 0.4096, 0.8121], ["O", 0.0585, 0.1518, 0.77], ["O", 0.0184, 0.5606, 0.7145], ["O", 0.3235, 0.002, 0.9033], ["O", 0.602, 0.3128, 0.7795], ["Zr", 0.6255, 0.1465, 0.808], ["O", 0.6682, 0.3412, 0.7188], ["O", 0.8015, 0.6408, 0.6506], ["O", 0.2057, 0.9067, 0.8245], ["N", 0.1588, 0.838, 0.6568], ["Zr", 0.8166, 0.8606, 0.9327], ["O", 0.5108, 0.3176, 0.9071], ["O", 0.5052, 0.4975, 0.9646], ["O", 0.3419, 0.2146, 0.8545], ["La", 0.5199, 0.387, 0.6782], ["Zr", 0.8126, 0.2873, 0.9279], ["Zr", 0.9302, 0.9082, 0.7509], ["O", 0.668, 0.8635, 0.6521], ["La", 0.8696, 0.4777, 0.7599], ["O", 0.3552, 0.7007, 0.6515], ["Zr", 0.9041, 0.0471, 0.6845], ["La", 0.2902, 0.799, 0.7591], ["O", 0.3351, 0.4778, 0.9038], ["Zr", 0.1886, 0.4741, 0.9322], ["La", 0.236, 0.1122, 0.8011]]}, "structure_after_r2scan": {"lattice_angstrom": [[9.228, 5.328, 0.0], [-9.228, 5.328, 0.0], [0.0, 0.0, 44.642]], "sites_fractional": [["Si", 0.0032, 0.5023, 0.6149], ["Si", 0.1639, 0.8339, 0.6177], ["Si", 0.9961, 0.9959, 0.614], ["Si", 0.1661, 0.3335, 0.6057], ["Si", 0.336, 0.6759, 0.6152], ["Si", 0.3344, 0.1686, 0.6161], ["Si", 0.4992, 0.5057, 0.6138], ["Si", 0.6656, 0.8375, 0.6153], ["Si", 0.4988, 0.0035, 0.6136], ["Si", 0.6706, 0.3348, 0.6142], ["Si", 0.827, 0.6633, 0.6142], ["Si", 0.836, 0.1626, 0.6132], ["C", 0.1675, 0.6698, 0.6012], ["C", 0.3306, 0.0011, 0.6008], ["C", 0.1659, 0.1654, 0.6004], ["C", 0.3315, 0.5041, 0.5999], ["C", 0.5007, 0.8369, 0.5998], ["C", 0.5013, 0.3362, 0.6009], ["C", 0.6648, 0.6705, 0.5999], ["C", 0.833, 0.9978, 0.5992], ["C", 0.6694, 0.1675, 0.6001], ["C", 0.8358, 0.5008, 0.6], ["C", 0.9979, 0.8311, 0.6008], ["C", 0.9992, 0.334, 0.5992], ["Si", 0.1668, 0.6682, 0.5585], ["Si", 0.3324, 0.9998, 0.5584], ["Si", 0.1666, 0.1654, 0.557], ["Si", 0.3333, 0.5015, 0.5568], ["Si", 0.5, 0.8341, 0.5578], ["Si", 0.5007, 0.3335, 0.5583], ["Si", 0.6668, 0.6678, 0.5579], ["Si", 0.8323, 0.9984, 0.5575], ["Si", 0.6668, 0.1663, 0.5578], ["Si", 0.8341, 0.5005, 0.5579], ["Si", 0.9995, 0.8323, 0.5583], ["Si", 0.9992, 0.3336, 0.5566], ["C", 0.1667, 0.5, 0.5435], ["C", 0.3333, 0.8333, 0.5435], ["C", 0.1667, 1.0, 0.5435], ["C", 0.3333, 0.3333, 0.5435], ["C", 0.5, 0.6667, 0.5435], ["C", 0.5, 0.1667, 0.5435], ["C", 0.6667, 0.5, 0.5435], ["C", 0.8333, 0.8333, 0.5435], ["C", 0.6667, 1.0, 0.5435], ["C", 0.8333, 0.3333, 0.5435], ["C", 0.0, 0.6667, 0.5435], ["C", 0.0, 0.1667, 0.5435], ["Si", 0.1667, 0.5, 0.5011], ["Si", 0.3333, 0.8333, 0.5011], ["Si", 0.1667, 1.0, 0.5011], ["Si", 0.3333, 0.3333, 0.5011], ["Si", 0.5, 0.6667, 0.5011], ["Si", 0.5, 0.1667, 0.5011], ["Si", 0.6667, 0.5, 0.5011], ["Si", 0.8333, 0.8333, 0.5011], ["Si", 0.6667, 1.0, 0.5011], ["Si", 0.8333, 0.3333, 0.5011], ["Si", 0.0, 0.6667, 0.5011], ["Si", 0.0, 0.1667, 0.5011], ["C", 0.1667, 0.6667, 0.4869], ["C", 0.3333, 0.0, 0.4869], ["C", 0.1667, 0.1667, 0.4869], ["C", 0.3333, 0.5, 0.4869], ["C", 0.5, 0.8333, 0.4869], ["C", 0.5, 0.3333, 0.4869], ["C", 0.6667, 0.6667, 0.4869], ["C", 0.8333, 0.0, 0.4869], ["C", 0.6667, 0.1667, 0.4869], ["C", 0.8333, 0.5, 0.4869], ["C", 0.0, 0.8333, 0.4869], ["C", 0.0, 0.3333, 0.4869], ["Si", 0.1667, 0.6667, 0.4447], ["Si", 0.3333, 0.0, 0.4447], ["Si", 0.1667, 0.1667, 0.4447], ["Si", 0.3333, 0.5, 0.4447], ["Si", 0.5, 0.8333, 0.4447], ["Si", 0.5, 0.3333, 0.4447], ["Si", 0.6667, 0.6667, 0.4447], ["Si", 0.8333, 0.0, 0.4447], ["Si", 0.6667, 0.1667, 0.4447], ["Si", 0.8333, 0.5, 0.4447], ["Si", 0.0, 0.8333, 0.4447], ["Si", 0.0, 0.3333, 0.4447], ["C", 1.0, 0.5, 0.4307], ["C", 0.1667, 0.8333, 0.4307], ["C", 0.0, 0.0, 0.4307], ["C", 0.1667, 0.3333, 0.4307], ["C", 0.3333, 0.6667, 0.4307], ["C", 0.3333, 0.1667, 0.4307], ["C", 0.5, 0.5, 0.4307], ["C", 0.6667, 0.8333, 0.4307], ["C", 0.5, 1.0, 0.4307], ["C", 0.6667, 0.3333, 0.4307], ["C", 0.8333, 0.6667, 0.4307], ["C", 0.8333, 0.1667, 0.4307], ["Si", 1.0, 0.5, 0.3883], ["Si", 0.1667, 0.8333, 0.3883], ["Si", 0.0, 0.0, 0.3883], ["Si", 0.1667, 0.3333, 0.3883], ["Si", 0.3333, 0.6667, 0.3883], ["Si", 0.3333, 0.1667, 0.3883], ["Si", 0.5, 0.5, 0.3883], ["Si", 0.6667, 0.8333, 0.3883], ["Si", 0.5, 1.0, 0.3883], ["Si", 0.6667, 0.3333, 0.3883], ["Si", 0.8333, 0.6667, 0.3883], ["Si", 0.8333, 0.1667, 0.3883], ["C", 0.1667, 0.6667, 0.3741], ["C", 0.3333, 0.0, 0.3741], ["C", 0.1667, 0.1667, 0.3741], ["C", 0.3333, 0.5, 0.3741], ["C", 0.5, 0.8333, 0.3741], ["C", 0.5, 0.3333, 0.3741], ["C", 0.6667, 0.6667, 0.3741], ["C", 0.8333, 0.0, 0.3741], ["C", 0.6667, 0.1667, 0.3741], ["C", 0.8333, 0.5, 0.3741], ["C", 0.0, 0.8333, 0.3741], ["C", 0.0, 0.3333, 0.3741], ["H", 0.1667, 0.6667, 0.3502], ["H", 0.3333, 0.0, 0.3502], ["H", 0.1667, 0.1667, 0.3502], ["H", 0.3333, 0.5, 0.3502], ["H", 0.5, 0.8333, 0.3502], ["H", 0.5, 0.3333, 0.3502], ["H", 0.6667, 0.6667, 0.3502], ["H", 0.8333, 0.0, 0.3502], ["H", 0.6667, 0.1667, 0.3502], ["H", 0.8333, 0.5, 0.3502], ["H", 0.0, 0.8333, 0.3502], ["H", 0.0, 0.3333, 0.3502], ["Si", 0.9999, 0.4965, 0.0005], ["Si", 0.1684, 0.8345, 0.9998], ["Si", 0.9999, 0.9985, 0.9991], ["Si", 0.1667, 0.3317, 0.0001], ["Si", 0.3315, 0.6609, 0.9996], ["Si", 0.3316, 0.1642, 0.9995], ["Si", 0.4995, 0.4979, 0.0003], ["Si", 0.6644, 0.8317, 0.9998], ["Si", 0.5019, 0.0037, 0.0008], ["Si", 0.6681, 0.3304, 0.0001], ["Si", 0.832, 0.665, 0.0], ["Si", 0.8327, 0.1664, 0.9995], ["C", 0.1664, 0.6658, 0.0134], ["C", 0.3327, 0.9994, 0.0142], ["C", 0.1653, 0.1645, 0.0135], ["C", 0.3335, 0.4977, 0.0142], ["C", 0.4978, 0.8315, 0.0133], ["C", 0.5002, 0.3305, 0.0134], ["C", 0.6664, 0.6659, 0.0139], ["C", 0.8333, 0.9991, 0.013], ["C", 0.6687, 0.1671, 0.0148], ["C", 0.8337, 0.4991, 0.0138], ["C", 1.0, 0.8323, 0.0134], ["C", 1.0, 0.3316, 0.0141], ["Si", 0.1667, 0.6666, 0.0561], ["Si", 0.3329, 0.9998, 0.0564], ["Si", 0.1661, 0.166, 0.0561], ["Si", 0.3334, 0.4997, 0.0564], ["Si", 0.4994, 0.8326, 0.056], ["Si", 0.4999, 0.3324, 0.0561], ["Si", 0.6666, 0.6666, 0.0563], ["Si", 0.8335, 1.0, 0.0559], ["Si", 0.6672, 0.167, 0.0566], ["Si", 0.8333, 0.4997, 0.0563], ["Si", 1.0, 0.8332, 0.0561], ["Si", 0.9998, 0.3329, 0.0563], ["C", 0.1667, 0.5, 0.0704], ["C", 0.3333, 0.8333, 0.0704], ["C", 0.1667, 1.0, 0.0704], ["C", 0.3333, 0.3333, 0.0704], ["C", 0.5, 0.6667, 0.0704], ["C", 0.5, 0.1667, 0.0704], ["C", 0.6667, 0.5, 0.0704], ["C", 0.8333, 0.8333, 0.0704], ["C", 0.6667, 1.0, 0.0704], ["C", 0.8333, 0.3333, 0.0704], ["C", 0.0, 0.6667, 0.0704], ["C", 0.0, 0.1667, 0.0704], ["Si", 0.1667, 0.5, 0.1128], ["Si", 0.3333, 0.8333, 0.1128], ["Si", 0.1667, 1.0, 0.1128], ["Si", 0.3333, 0.3333, 0.1128], ["Si", 0.5, 0.6667, 0.1128], ["Si", 0.5, 0.1667, 0.1128], ["Si", 0.6667, 0.5, 0.1128], ["Si", 0.8333, 0.8333, 0.1128], ["Si", 0.6667, 1.0, 0.1128], ["Si", 0.8333, 0.3333, 0.1128], ["Si", 0.0, 0.6667, 0.1128], ["Si", 0.0, 0.1667, 0.1128], ["C", 0.1667, 0.6667, 0.1269], ["C", 0.3333, 0.0, 0.1269], ["C", 0.1667, 0.1667, 0.1269], ["C", 0.3333, 0.5, 0.1269], ["C", 0.5, 0.8333, 0.1269], ["C", 0.5, 0.3333, 0.1269], ["C", 0.6667, 0.6667, 0.1269], ["C", 0.8333, 0.0, 0.1269], ["C", 0.6667, 0.1667, 0.1269], ["C", 0.8333, 0.5, 0.1269], ["C", 0.0, 0.8333, 0.1269], ["C", 0.0, 0.3333, 0.1269], ["Si", 0.1667, 0.6667, 0.1692], ["Si", 0.3333, 0.0, 0.1692], ["Si", 0.1667, 0.1667, 0.1692], ["Si", 0.3333, 0.5, 0.1692], ["Si", 0.5, 0.8333, 0.1692], ["Si", 0.5, 0.3333, 0.1692], ["Si", 0.6667, 0.6667, 0.1692], ["Si", 0.8333, 0.0, 0.1692], ["Si", 0.6667, 0.1667, 0.1692], ["Si", 0.8333, 0.5, 0.1692], ["Si", 0.0, 0.8333, 0.1692], ["Si", 0.0, 0.3333, 0.1692], ["C", 1.0, 0.5, 0.1832], ["C", 0.1667, 0.8333, 0.1832], ["C", 0.0, 0.0, 0.1832], ["C", 0.1667, 0.3333, 0.1832], ["C", 0.3333, 0.6667, 0.1832], ["C", 0.3333, 0.1667, 0.1832], ["C", 0.5, 0.5, 0.1832], ["C", 0.6667, 0.8333, 0.1832], ["C", 0.5, 1.0, 0.1832], ["C", 0.6667, 0.3333, 0.1832], ["C", 0.8333, 0.6667, 0.1832], ["C", 0.8333, 0.1667, 0.1832], ["Si", 1.0, 0.5, 0.2256], ["Si", 0.1667, 0.8333, 0.2256], ["Si", 0.0, 0.0, 0.2256], ["Si", 0.1667, 0.3333, 0.2256], ["Si", 0.3333, 0.6667, 0.2256], ["Si", 0.3333, 0.1667, 0.2256], ["Si", 0.5, 0.5, 0.2256], ["Si", 0.6667, 0.8333, 0.2256], ["Si", 0.5, 1.0, 0.2256], ["Si", 0.6667, 0.3333, 0.2256], ["Si", 0.8333, 0.6667, 0.2256], ["Si", 0.8333, 0.1667, 0.2256], ["C", 0.1667, 0.6667, 0.2397], ["C", 0.3333, 0.0, 0.2397], ["C", 0.1667, 0.1667, 0.2397], ["C", 0.3333, 0.5, 0.2397], ["C", 0.5, 0.8333, 0.2397], ["C", 0.5, 0.3333, 0.2397], ["C", 0.6667, 0.6667, 0.2397], ["C", 0.8333, 0.0, 0.2397], ["C", 0.6667, 0.1667, 0.2397], ["C", 0.8333, 0.5, 0.2397], ["C", 0.0, 0.8333, 0.2397], ["C", 0.0, 0.3333, 0.2397], ["H", 0.1667, 0.6667, 0.2637], ["H", 0.3333, 0.0, 0.2637], ["H", 0.1667, 0.1667, 0.2637], ["H", 0.3333, 0.5, 0.2637], ["H", 0.5, 0.8333, 0.2637], ["H", 0.5, 0.3333, 0.2637], ["H", 0.6667, 0.6667, 0.2637], ["H", 0.8333, 0.0, 0.2637], ["H", 0.6667, 0.1667, 0.2637], ["H", 0.8333, 0.5, 0.2637], ["H", 0.0, 0.8333, 0.2637], ["H", 0.0, 0.3333, 0.2637], ["O", 0.9831, 0.8159, 0.9122], ["Zr", 0.2438, 0.0074, 0.6836], ["N", 0.8334, 0.5002, 0.9108], ["N", 0.41, 0.7147, 0.8074], ["N", 0.3285, 0.1729, 0.6544], ["O", 0.4959, 0.993, 0.8504], ["Zr", 0.6623, 0.8038, 0.8057], ["Zr", 0.195, 0.2769, 0.7351], ["O", 0.4963, 0.0082, 0.6501], ["O", 0.6763, 0.6528, 0.9098], ["O", 0.4035, 0.9877, 0.7089], ["O", 0.7149, 0.8693, 0.7635], ["N", 0.0405, 0.2339, 0.7047], ["O", 0.5089, 0.0201, 0.965], ["O", 0.8289, 0.6659, 0.7428], ["O", 0.3673, 0.4439, 0.7108], ["O", 0.794, 0.5371, 0.8025], ["Zr", 0.3225, 0.4917, 0.8006], ["O", 0.9973, 0.338, 0.9106], ["La", 0.2121, 0.5331, 0.6897], ["O", 0.1684, 0.3366, 0.9638], ["La", 0.2735, 0.7519, 0.8512], ["O", 0.7936, 0.969, 0.9036], ["O", 0.9947, 0.9935, 0.6505], ["O", 0.6757, 0.7799, 0.8525], ["O", 0.0997, 0.8748, 0.7676], ["O", 0.6657, 0.8316, 0.9628], ["Zr", 0.2124, 0.2668, 0.8644], ["N", 0.7484, 0.0316, 0.8254], ["O", 0.8308, 0.6622, 0.9626], ["O", 0.0107, 0.4886, 0.6512], ["Zr", 0.487, 0.1595, 0.8766], ["La", 0.4218, 0.8547, 0.9311], ["O", 0.3183, 0.1543, 0.9629], ["O", 0.4699, 0.0143, 0.7757], ["Zr", 0.5829, 0.4209, 0.8125], ["O", 0.0646, 0.1105, 0.8375], ["La", 0.5734, 0.6558, 0.7347], ["O", 0.8605, 0.1604, 0.6491], ["O", 0.0642, 0.6084, 0.7837], ["O", 0.3326, 0.1852, 0.7284], ["Zr", 0.9895, 0.7228, 0.8056], ["Zr", 0.19, 0.034, 0.9303], ["O", 0.0017, 0.6807, 0.8513], ["Zr", 0.4922, 0.1536, 0.7402], ["Zr", 0.5253, 0.8921, 0.6809], ["O", 0.6099, 0.2637, 0.8378], ["Zr", 0.8413, 0.6397, 0.8782], ["O", 0.4784, 0.7733, 0.8847], ["O", 0.0572, 0.9546, 0.7095], ["O", 0.5648, 0.589, 0.7903], ["O", 0.8801, 0.8368, 0.8008], ["Zr", 0.6296, 0.4619, 0.9353], ["O", 0.3218, 0.6469, 0.9626], ["O", 0.3669, 0.3189, 0.7921], ["La", 0.9415, 0.6984, 0.689], ["O", 0.8292, 0.1736, 0.963], ["O", 0.658, 0.529, 0.8561], ["O", 0.4823, 0.5163, 0.6493], ["O", 0.4187, 0.7364, 0.715], ["Zr", 0.0149, 0.6568, 0.9352], ["O", 0.3961, 0.4563, 0.8437], ["O", 0.6578, 0.1347, 0.8988], ["O", 0.1766, 0.655, 0.9128], ["O", 0.6809, 0.3365, 0.9626], ["O", 0.6777, 0.3336, 0.6508], ["O", 0.7078, 0.0469, 0.6991], ["O", 0.234, 0.4631, 0.7593], ["La", 0.8303, 0.3009, 0.6846], ["O", 0.001, 0.4946, 0.9629], ["O", 0.1677, 0.8371, 0.9621], ["O", 0.7846, 0.8369, 0.7087], ["O", 0.9982, 0.9876, 0.9613], ["O", 0.8288, 0.2481, 0.7884], ["Zr", 0.9607, 0.1797, 0.8068], ["O", 0.16, 0.1589, 0.9034], ["Zr", 0.5174, 0.6006, 0.8753], ["Zr", 0.6676, 0.9632, 0.8685], ["O", 0.125, 0.3688, 0.8246], ["O", 0.0495, 0.1257, 0.771], ["O", 0.0031, 0.529, 0.713], ["O", 0.3255, 0.993, 0.904], ["O", 0.5965, 0.2865, 0.7789], ["Zr", 0.6258, 0.1286, 0.808], ["O", 0.656, 0.3131, 0.7179], ["O", 0.8032, 0.6438, 0.6501], ["O", 0.2183, 0.861, 0.8164], ["N", 0.1569, 0.8358, 0.6565], ["Zr", 0.8184, 0.8548, 0.9336], ["O", 0.5108, 0.3189, 0.9052], ["O", 0.5063, 0.4946, 0.9638], ["O", 0.3315, 0.1779, 0.8527], ["La", 0.5072, 0.3699, 0.6796], ["Zr", 0.8091, 0.2796, 0.9284], ["Zr", 0.9197, 0.8813, 0.7505], ["O", 0.6654, 0.8592, 0.6521], ["La", 0.8521, 0.4487, 0.7585], ["O", 0.3513, 0.693, 0.6518], ["Zr", 0.8915, 0.0267, 0.6844], ["La", 0.2863, 0.7712, 0.7655], ["O", 0.3151, 0.4683, 0.8976], ["Zr", 0.1861, 0.4665, 0.9306], ["La", 0.2213, 0.0761, 0.8028]]}, "definitions": "The barrier for holes is the channel's valence edge less the insulator's, and that for electrons is the insulator's conduction edge less the channel's. By our own rule, the glass's valence edge passes over one filled level for every 20 anions, which in oxides usually puts it 0.2 to 0.7 eV under the highest, and with nitrogen can put it further. Its conduction edge passes over up to as many empty levels that are spread over fewer than ten atoms.", "run_times": ["r²SCAN and HSE06 on the channel's crystal (8 atoms): 8 s on 16 vCPUs (Intel Xeon).", "melt, quench and vibrations of the glass with PET-MAD, 6 runs (94 atoms): 1,586 to 2,469 s each on 4 vCPUs (AMD EPYC).", "r²SCAN relaxation of the glass in the DFT code, 6 runs (94 atoms): 248 to 371 s each on 16 vCPUs (Intel Xeon).", "levels of the glass in the DFT code, once with HSE06 and twice with dielectric-dependent PBE0, 6 runs (94 atoms): 337 to 538 s each on 16 vCPUs (Intel Xeon).", "melt and quench of the insulator on the channel with PET-MAD, 10 runs (271 atoms): 1,190 to 2,723 s each on 16 vCPUs (AMD EPYC).", "r²SCAN relaxation of the stack in the DFT code, 10 runs (367 atoms): 217 to 417 s each on 16 vCPUs (Intel Xeon)."]}